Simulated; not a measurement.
{"formula": "Nb5N6", "space_group": "P6_3/mcm", "property": "optical response and colour of a metal", "method": {"name": "r²SCAN", "program": "dft", "known_error": "In our tests on 21 metals, its reflectance near 633 nm missed the measured one by 4 percentage points in the median, but by 19 to 28 in copper, TiN and AuAl₂, and in an earlier test by 38 in VN."}, "notes": ["The spectrum is that of independent particles, without local fields or spin–orbit coupling. The free electrons' damping isn't calculated, but taken as 0.1 eV. The transitions between bands are smeared by 0.1 eV, and their lifetimes, which would smooth peaks and dips, are left out.", "A reflectance is a flat surface's at normal incidence, and the colour is that of its mirror reflection in daylight. They and ε are means over polarisations. The film is free-standing and has that mean ε, and the sunlight is AM1.5G. The sphere is far smaller than the wavelength, and a value for a range is a mean over photon energy.", "The lowest plasmon is taken as the first energy at which ε₁ rises through zero with an ε₂ under 2, or under 5 if that zero is sharp. The strongest peak of energy loss can lie far higher. Over 8 eV ε₁ often grazes zero, so the plasmon can be many eV wide, and another zero could have counted. Its energy hasn't been tested against measurement."], "values": {"unscreened_plasma_energy_of_free_electrons_eV": 2.81, "least_unscreened_plasma_energy_over_polarisations_eV": 2.66, "polarisation_of_plasmon_and_onset": "along c", "lowest_plasmon_eV": 15.59, "interband_onset_eV": null, "reflectance_percent": {"450 nm": 45, "550 nm": 48, "633 nm": 49, "650 nm": 50}, "permittivity_at_633_nm": {"ε1": 6.2, "ε2": 18}, "interband_ε2": {"0.5 eV": 25, "0.75 eV": 13, "1 eV": 14, "1.25 eV": 22, "1.5 eV": 22, "2 eV": 18, "3 eV": 11, "5 eV": 10}, "colour_CIELAB": {"L*": 75, "a*": -1, "b*": 3, "C*": 3}, "sunlight_absorbed_by_an_opaque_piece_percent": 52, "daylight_through_a_10_nm_film_percent": 26, "width_of_hyperbolic_range_eV": 0.0, "absorption_of_a_small_sphere_in_water_um2_per_um3": {"400 to 700 nm": 15, "700 to 1350 nm": 4.1}, "mean_interband_ε2_from_800_to_2500_nm": 18}, "structure": {"cell": {"a": 5.21, "c": 10.405}, "sites": [["Nb", "4d", "1/3", "2/3", 0], ["Nb", "6g", 0.3244, 0, 0.25], ["N", "12k", 0.3414, 0, 0.6221]], "relaxed_in": "r²SCAN", "starting_structure": "a measured one from the Crystallography Open Database"}, "ground_state": {"method": "r²SCAN", "program": "dft", "energy_above_hull_meV_per_atom": 0, "magnetic_order": "none"}, "notes_on_the_results": {"notes": ["The free electrons' plasma energy is 2.81 eV (2.7 across c and 3.1 along c). The plasmon is given for light polarised along c, where the crystal conducts best. That polarisation's ε₁ first rises through zero at 0.61 eV, but with an ε₂ of 15 that is too damped to count as a plasmon. The lowest zero that is sharp, or has little loss, is the plasmon at 15.59 eV.", "Up to 8 eV, the mean ε₂ of the transitions between bands has local peaks of 23 at 1.4 eV and 11 at 5.5 eV. For light polarised along c, the ε₂ of the transitions between bands is already over 1 at 0.3 eV, the lowest energy that is looked at, so no onset is given. A clear window, in which it stays under 1 just above the plasmon, is looked for only where the plasmon lies under 5 eV.", "At 633 nm, by axis, ε is 10 + 17i across c and −2.3 + 21i along c. Depending on the polarisation, it reflects 46% across c and 57% along c, a contrast of 11 points.", "Between 0.5 and 5 eV, a small sphere of it in water absorbs with its most prominent peak at 3.24 eV, where its cross-section for each volume is 27 μm² per μm³ and ε is 1.6 + 4.9i for the polarisation that absorbs most. The sphere's plasmon needs ε₁ near −3.5 and a small ε₂.", "From 1.80 eV to 2.80 eV, ε₁ is negative for one polarisation and positive for another, and that is the widest of several such stretches. But to count as hyperbolic it has to be larger in size than ε₂ in both, and no such range is 0.05 eV wide. Within that stretch it comes nearest at 2.56 eV, where ε is 6.2 + 19i across c and −2.3 + 10i along c."]}, "run_times": {"this_property": ["r²SCAN single point with independent-particle optics (22 atoms, 405 k-points, 131 empty bands): 49 min on 16 vCPUs (AMD EPYC)."]}}